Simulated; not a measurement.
{"formula": "CoSc7I12", "space_group": "R-3", "property": "effective masses", "method": {"name": "r²SCAN+rVV10 without spin–orbit coupling or phonons, as the bare bands' conductivity masses, averaged over each edge's carriers at 300 K", "program": "The DFT code and BoltzTraP2 26.3.1"}, "notes": ["A carrier's mass is the harmonic mean over directions.", "The distance to the next band is the least at one k-point, among the states within 0.1 eV of the edge.", "Coordinates of k are in the reciprocal axes of the conventional cell."], "caution": "Some of these results are doubtful; see the notes after them.", "values": {"electron_mass_mₑ": 5.7, "electron_masses_by_direction_mₑ": {"in the ab plane": 6.8, "along c": 4.3}, "electron_density_of_states_mass_mₑ": 7.9, "effective_density_of_conduction_states_at_300_K_per_cm3": 5.6e+20, "conduction_bottom_at": "zone-boundary point k = (0.5, 0, 0.5)", "distance_to_the_next_conduction_band_eV": 0.07, "hole_mass_mₑ": 5.7, "hole_masses_by_direction_mₑ": {"in the ab plane": 8.5, "along c": 3.4}, "hole_density_of_states_mass_mₑ": 10, "effective_density_of_valence_states_at_300_K_per_cm3": 8.1e+20, "valence_top_at": "zone-boundary point k = (0.5, 0.5, 0)", "distance_to_the_next_valence_band_eV": 0.0}, "structure": {"cell": {"a": 14.811, "c": 10.218}, "sites": [["Co", "3a", 0, 0, 0], ["Sc", "3b", 0, 0, 0.5], ["Sc", "18f", 0.0426, 0.1513, 0.8673], ["I", "18f", 0.0216, 0.5877, 0.6611], ["I", "18f", 0.0513, 0.1779, 0.3359]], "relaxed_in": "r²SCAN+rVV10", "starting_structure": "a calculated one from the Materials Project"}, "ground_state": {"method": "r²SCAN+rVV10", "program": "dft", "energy_above_hull_meV_per_atom": 0, "magnetic_order": "none"}, "notes_on_the_results": {"notes": ["The gap of these bands, 0.32 eV, is well under HSE06's with spin–orbit coupling, 0.75, but HSE06 can overstate the gaps of such compounds, so either may be the nearer.", "The remaining notes are on the crystal's structure and ground state.", "The ground state's band edges weren't searched for again with spin–orbit coupling, so its gap with that may be too wide.", "In r²SCAN+rVV10, a gap as narrow as this crystal's is often half the real one, or less."], "on_the_method": {"known_error": "We have no test on bands as narrow as its electrons' and holes', whose masses depend strongly on the functional, and whose real carriers often hop as small polarons."}}, "run_times": {"this_property": ["r²SCAN+rVV10 single point with band energies, 6 runs (20 atoms, 54 k-points): from 11 s (bands at 1 k-point) to 1.9 min (bands at 320 k-points) on 16 vCPUs (AMD EPYC), summing to 5.4 min.", "BoltzTraP2, band interpolation and Boltzmann transport (20 atoms, 6 bands, 410 irreducible k-points): 6 s on 4 vCPUs (AMD EPYC).", "Together these used 86 vCPU-minutes."]}}